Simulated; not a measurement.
{"formula": "Sc2Zn3In", "space_group": "Fmmm", "property": "plasma frequency and Fermi velocity", "method": {"name": "r²SCAN", "program": "The DFT code and BoltzTraP2 26.3.1", "known_error": "In our tests on 28 metals, its plasma frequencies missed the measured ones by 13% in the median and were mostly too high, most of all in the magnets Fe and FeSn, at 1.7 and 2.6 times the measured."}, "notes": ["The sums over the Fermi surface are at 300 K, without spin–orbit coupling. The plasma frequency is Drude's, unscreened. All electrons are taken to have one mean free path λ, which isn't calculated. Correlations that make electrons heavier are left out.", "These are the figures of the magnetic order that is given, and can change much with that order."], "caution": "Some of these results are doubtful; see the notes after them.", "structure": {"cell": {"a": 6.476, "b": 8.898, "c": 15.395}, "sites": [["Sc", "8f", 0.25, 0.25, 0.25], ["Sc", "8g", 0.245, 0, 0], ["Zn", "8i", 0, 0, 0.1616], ["Zn", "16m", 0, 0.2425, 0.0804], ["In", "8i", 0, 0, 0.3343]], "relaxed_in": "r²SCAN", "starting_structure": "a calculated one from the Alexandria database"}, "values": {"plasma_frequency_eV": 4.34, "rms_fermi_velocity_1e5_m_per_s": 5.12, "resistivity_times_mean_free_path_1e-16_ohm_m2": 14.2, "lowest_plasma_frequency_eV": 3.6, "highest_plasma_frequency_eV": 5.3, "resistivity_times_mean_free_path_along_best_axis_1e-16_ohm_m2": 10.2, "resistivity_times_mean_free_path_along_worst_axis_1e-16_ohm_m2": 19.3, "spin_polarisation_of_current_percent": -8}, "ground_state": {"method": "r²SCAN", "program": "dft", "energy_above_hull_meV_per_atom": 24, "magnetic_order": "ferromagnetic"}, "notes_on_the_results": {"notes": ["The plasma frequency is 5.30 eV along a, 3.94 along b and 3.60 along c, with a root mean square of 4.34.", "The resistivity times λ is 10.2 × 10⁻¹⁶ Ω m² along a, 16.2 along b and 19.3 along c, with a harmonic mean of 14.2.", "The mean plasma frequency is 2.94 eV for the majority spin and 3.20 eV for the minority spin, which add in squares. In these sums the two spins have 0.29 and 0.22 states per eV and atom, with root-mean-square velocities of 4.62 and 5.69 × 10⁵ m/s. With one relaxation time, the current's spin polarisation is 8%, in favour of the minority spin.", "A check of the slopes at some points suggests that the interpolation makes the plasma frequency about 5% too low.", "The remaining notes are on the crystal's structure and ground state.", "DFT often gives a metal weak moments that the real one lacks, so this one's may not be real."]}, "run_times": {"this_property": ["r²SCAN single point with band energies, 20 runs (12 atoms, 384 k-points, spin-polarised): from 27 s (bands at 70 k-points) to 1.8 min (bands at 1,002 k-points) on 16 vCPUs (AMD EPYC), summing to 24 min.", "BoltzTraP2, band interpolation and Boltzmann transport, 5 runs (12 atoms, 15 bands): from 6 s (70 irreducible k-points) to 53 s (3,007 irreducible k-points) on 4 vCPUs (Intel Xeon), summing to 89 s.", "BoltzTraP2, band interpolation and Boltzmann transport (12 atoms, 15 bands, 7,944 irreducible k-points): 3.7 min on 32 vCPUs (AMD EPYC).", "Together these used 8.4 vCPU-hours."]}}